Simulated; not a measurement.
{"formula": "Ag4Au2Ga", "space_group": "P-1", "property": "Bader charges", "method": {"name": "r²SCAN, with Bader's analysis of the density", "program": "our DFT code", "known_error": "In our tests on over 100 crystals, our DFT code's and VASP's mean charges of an element differed by 0.01 e in the median, and by about 0.3 e at most, in perchlorates, where our DFT code's match a calculation with all the electrons."}, "notes": ["Sites are numbered by element in the order of the structure's list, and are given only where an element's atoms differ by 0.05 e or more.", "A Bader charge is not an oxidation state: in a salt it's usually smaller, and in an alloy it also counts how the atoms share the space.", "Our own script averages the atoms' charges, and gives any maximum of the density on a bond between two like atoms of a non-metal or metalloid to those atoms.", "Electrons between the atoms, as in an electride, count as an atom's unless the density has a maximum there.", "The values leave out spin–orbit coupling."], "structure": {"cell": {"a": 5.035, "b": 6.463, "c": 7.668, "alpha": 91, "beta": 89.39, "gamma": 105.28}, "sites": [["Ag", "2i", 0.2852, 0.35, 0.7859], ["Ag", "2i", 0.2858, 0.8614, 0.2908], ["Ag", "2i", 0.4296, 0.2817, 0.4315], ["Ag", "2i", 0.4278, 0.7839, 0.9284], ["Au", "1a", 0, 0, 0], ["Au", "1g", 0, 0.5, 0.5], ["Au", "2i", 0.1435, 0.4291, 0.1456], ["Ga", "2i", 0.1287, 0.9122, 0.6529]], "relaxed_in": "r²SCAN", "starting_structure": "a calculated one from the Alexandria database"}, "values": {"mean_charges_e": {"Ag": 0.08, "Au": -0.35, "Ga": 0.39}, "charges_of_unlike_sites_e": {"Ag1": 0.12, "Ag2": 0.04, "Ag3": 0.03, "Ag4": 0.12, "Au1": -0.37, "Au2": -0.38, "Au3": -0.32}, "mean_basin_volumes_Å3": {"Ag": 16.6, "Au": 19.4, "Ga": 15.0}}, "ground_state": {"method": "r²SCAN", "program": "our DFT code", "energy_above_hull_meV_per_atom": 50, "magnetic_order": "none"}, "run_times": {"this_property": ["Our DFT code, r²SCAN single point with Bader charges (14 atoms, 400 k-points): 69 s on 16 vCPUs (Intel Xeon)."]}}